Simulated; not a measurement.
{"formula": "CuFeBr2Cl2", "space_group": "P1", "property": "magnetic ordering temperature, exchange couplings and magnons", "method": {"name": "r²SCAN+U+rVV10 (U = 2.5 eV on Fe) fit to collinear orders' energies, with a classical Monte Carlo", "program": "The DFT code and UppASD 6.0.2", "known_error": "On oxides and fluorides with a U it was mostly too low, and came within a quarter of the measured ordering temperature for 7 of 9 in our first test but only 1 of 11 in a second, where it gave 0.1 to 2 times the measured one, and it was far too high for a ferromagnetic iodide."}, "notes": ["These values belong to the calculated collinear order, which may well not be the real one, and another order would have others.", "The couplings are from the energies of collinear orders, with the relaxed crystal held. 26 runs were made, in cells of up to 24 atoms. The k-meshes have 16 to 36 points.", "The model leaves out anisotropy, which can hold a collinear order against a small gain.", "The Curie–Weiss temperature is much rougher than an ordering temperature, and can have the wrong sign where couplings compete.", "A coupling's neighbours are the number of such pairs that an atom of its first site has, on average.", "With the same couplings, quantum spins S would have mean-field and Curie–Weiss temperatures (S + 1)/S times as large as these classical ones.", "With a U the couplings and magnons may still be too strong. Classical spins order too low, which can hide that in the temperature.", "The remaining notes are on the crystal's structure and ground state.", "r²SCAN binds monovalent Cu in halides too weakly against divalent Cu and the metal, by 0.3 to 0.5 eV for each Cu atom in our tests against measurement. So it makes the real CuCl, CuBr and CuI unstable, and halides with less Cu too stable.", "In our tests on five chlorides and bromides, the gap in r²SCAN with a U was up to 1.5 eV too narrow.", "r²SCAN+U+rVV10 can choose the wrong magnetic order, or give one to a crystal that really has none."], "caution": "Some of these results are doubtful; see the notes after them.", "values": {"neel_temperature_K": null, "mean_field_temperature_K": null, "curie_weiss_temperature_K": -19, "model_keeps_the_order": false, "magnon_bandwidth_meV": null, "mean_spins_with_what_they_induce_μB": {"Fe": 5.0}, "chief_couplings": [{"pair": "Fe–Fe", "distance_Å": 5.42, "neighbours": 2, "spins": "parallel", "J_meV": 0.55}, {"pair": "Fe–Fe", "distance_Å": 5.42, "neighbours": 2, "spins": "parallel", "J_meV": 0.47}, {"pair": "Fe–Fe", "distance_Å": 6.44, "neighbours": 2, "spins": "opposed", "J_meV": -0.49}, {"pair": "Fe–Fe", "distance_Å": 6.5, "neighbours": 2, "spins": "opposed", "J_meV": -0.8}, {"pair": "Fe–Fe", "distance_Å": 6.5, "neighbours": 2, "spins": "opposed", "J_meV": -0.41}, {"pair": "Fe–Fe", "distance_Å": 6.54, "neighbours": 2, "spins": "opposed", "J_meV": -0.47}, {"pair": "Fe–Fe", "distance_Å": 7.66, "neighbours": 2, "spins": "parallel", "J_meV": -0.69}, {"pair": "Fe–Fe", "distance_Å": 7.68, "neighbours": 2, "spins": "parallel", "J_meV": -0.6}]}, "structure": {"cell": {"a": 5.421, "b": 5.423, "c": 6.444, "alpha": 114.19, "beta": 114.29, "gamma": 90.13}, "sites": [["Cu", "1a", 0, 0, 0], ["Fe", "1a", 0.2383, 0.7645, 0.4999], ["Br", "1a", 0.3803, 0.3944, 0.2492], ["Br", "1a", 0.6171, 0.1455, 0.7493], ["Cl", "1a", 0.1272, 0.6439, 0.7477], ["Cl", "1a", 0.8809, 0.8807, 0.2518]], "relaxed_in": "r²SCAN+U+rVV10 (U = 2.5 eV on Fe)", "starting_structure": "a calculated one from the Open Quantum Materials Database"}, "ground_state": {"method": "r²SCAN+U+rVV10", "program": "dft", "energy_above_hull_meV_per_atom": 92, "magnetic_order": "antiferromagnetic"}, "notes_on_the_results": {"notes": ["They are fitted to E = −Σ J e·e over pairs of unit vectors, so a positive J favours parallel spins. There are 8 couplings, out to 7.7 Å, which take in those of longer bonds. The fit misses the energies by 0.06 meV per spin, where those energies span 4.5 meV per spin. So large a misfit could hide weak couplings that matter, so the results are rough.", "All of one atom's couplings add up to: Fe +3.82 meV. In such a sum each counts as positive where it favours this order. In the model, parallel spins lie 4.3 meV per spin above this order, with the structure held.", "Cooled in UppASD, the model ends in a spiral or canted state, 0.21 meV per spin below this order. That gain is 9.9% of the cooled state's energy. In that state the Fe–Fe pairs at 7.66 Å that are parallel in this order have a mean cosine of −0.14, and the Fe–Fe pairs at 7.68 Å that are parallel in this order have a mean cosine of −0.14.", "In a classical Monte Carlo (UppASD) the cooled state orders at 8.8 K, against 16 K in mean field. Since that state isn't the collinear order that was calculated, neither of its temperatures is given as a value."]}, "run_times": {"this_property": ["r²SCAN+U+rVV10 single point, 26 runs (spin-polarised): from 15 s (12 atoms, 32 k-points) to 56 s (24 atoms, 3×3×3 k-mesh) on 16 vCPUs (Intel Xeon), summing to 11 min.", "UppASD, classical Heisenberg Monte Carlo temperature scan with the model's ground state (2 spins and 16 couplings per cell, supercells of some thousands of spins): 55 s on 16 vCPUs (AMD EPYC).", "Together these used 3.2 vCPU-hours."]}}